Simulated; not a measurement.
{"formula": "InTe", "space_group": "Pm-3m", "property": "phonon spectrum", "method": {"name": "harmonic phonons by finite displacements in r²SCAN+rVV10", "program": "Our DFT code for the forces and phonopy 4.13 for the interpolation, with our own scripts for the force constants and sums", "known_error": "In our tests of r²SCAN, 11 of 136 crystals with a measured structure had an imaginary mode, and in 7 crystals whose lowest mode was at 20i to 73i cm⁻¹, VASP's lay within 9 cm⁻¹ of it."}, "notes": ["The force constants are from frozen waves at 6 distinct wavevectors, on a superlattice that is at least 13 Å across.", "The electrons are smeared by 0.15 eV, which weakens any anomaly that comes from the Fermi surface.", "The zone's boundary is listed only where a wave doubles the cell.", "In a metal an imaginary mode can depend on the functional: in our test on a compound without moments, one of about 70i cm⁻¹ in r²SCAN was a real 75 in PBEsol.", "The k-points can move a metal's low modes far: in our tests a denser mesh raised one by half in one metal, and made a large imaginary one real in another.", "The dispersion's lines are in the reciprocal axes of the conventional cell, and run from Γ up to the wave that doubles the primitive cell. A point with * is interpolated, which is least sure for the lowest branches, and can make a real mode imaginary.", "A negative frequency is an imaginary one.", "The values leave out spin–orbit coupling."], "caution": "Some of these results are doubtful; see the notes after them.", "structure": {"cell": {"a": 3.829}, "sites": [["In", "1a", 0, 0, 0], ["Te", "1b", 0.5, 0.5, 0.5]], "relaxed_in": "r²SCAN+rVV10", "starting_structure": "a calculated one from the Materials Project"}, "values": {"has_imaginary_modes": true, "most_imaginary_frequency_cm-1": -112, "most_imaginary_at": "M", "highest_frequency_cm-1": 87, "optical_frequencies_at_gamma_cm-1": [8, 8, 8], "frequencies_at_zone_boundary_cm-1": {"M": [-112, -30, 53, 53, 87, 87], "X": [-42, -42, 33, 33, 82, 86], "R": [73, 73, 73, 83, 83, 83]}, "dispersion_cm-1": {"(ζ, 0, 0)": {"ζ = 0": [0, 0, 0, 8, 8, 8], "ζ = 1/8*": [-25, -25, 17, 17, 32, 41], "ζ = 1/4*": [-42, -42, 29, 29, 58, 70], "ζ = 1/3*": [-45, -45, 33, 33, 70, 81], "ζ = 3/8*": [-45, -45, 33, 33, 75, 84], "ζ = 1/2": [-42, -42, 33, 33, 82, 86]}, "(ζ, ζ, 0)": {"ζ = 0": [0, 0, 0, 8, 8, 8], "ζ = 1/8*": [-37, 20, 21, 27, 37, 47], "ζ = 1/4": [-69, 22, 36, 54, 68, 73], "ζ = 3/8*": [-98, -21, 48, 61, 82, 84], "ζ = 1/2": [-112, -30, 53, 53, 87, 87]}, "(ζ, ζ, ζ)": {"ζ = 0": [0, 0, 0, 8, 8, 8], "ζ = 1/8*": [-17, 23, 23, 31, 31, 52], "ζ = 1/6*": [-17, 31, 31, 43, 43, 60], "ζ = 1/4*": [25, 47, 47, 60, 64, 64], "ζ = 3/8*": [59, 66, 66, 67, 81, 81], "ζ = 1/2": [73, 73, 73, 83, 83, 83]}}, "density_of_states": {"bin_width_cm-1": 5, "percent_of_modes": [0, 1, 1, 2, 4, 5, 5, 4, 4, 5, 5, 6, 8, 7, 6, 5, 8, 7], "percent_imaginary": 18.4}, "mean_frequency_cm-1": null, "zero_point_energy_meV_per_atom": null, "vibrational_entropy_J_per_K_mol_atoms": null, "isochoric_heat_capacity_J_per_K_mol_atoms": null}, "ground_state": {"method": "r²SCAN+rVV10", "program": "our DFT code", "energy_above_hull_meV_per_atom": 322, "magnetic_order": "none"}, "notes_on_the_results": {"notes": ["The imaginary modes weren't calculated again with more k-points, although too few can make one where the bands are steep.", "There are imaginary modes at 3 of the 6 wavevectors that were calculated. The lowest calculated mode is 112i cm⁻¹ at M. It has 100% of its kinetic energy on Te. Te moves furthest. So the crystal, as calculated, would distort at 0 K, unless zero-point motion prevents it. Heat can make such a structure stable, which harmonic phonons can't show.", "The sums over the modes don't count as values, since they need every mode to be real. With every imaginary mode, which is 18.4% of all, taken as a real one of the same size, the sums over the zone give a mean frequency of 55 cm⁻¹, a zero-point energy of 10.3 meV per atom, and at 298 K an entropy of 60.8 and a heat capacity of 24.8 J/(K·mol of atoms).", "The remaining notes are on the crystal's structure and ground state.", "The crystal lies 322 meV per atom above another structure of this formula, one built by analogy with a form of InSe, in space group R3m."]}, "run_times": {"this_property": ["Our DFT code, r²SCAN+rVV10 single point (2 atoms, 4,000 k-points): 8 s on 4 vCPUs (AMD EPYC).", "Our DFT code, r²SCAN+rVV10 single point, 7 runs: from 18 s (2 atoms, 4,000 k-points) to 60 s (8 atoms, 1,000 k-points) on 16 vCPUs (AMD EPYC), summing to 3.9 min.", "phonopy, phonon spectrum and thermal properties from given force constants (2 atoms): 1 s on 4 vCPUs (AMD EPYC).", "phonopy, phonon density of states from given force constants (2 atoms): 2 s on 4 vCPUs (AMD EPYC).", "phonopy, phonon dispersion from given force constants (2 atoms): 1 s on 4 vCPUs (AMD EPYC).", "Together these used 63 vCPU-minutes."]}}